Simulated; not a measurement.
{"formula": "AgZnSb", "space_group": "C2/m", "property": "Bader charges", "method": {"name": "r²SCAN, with Bader's analysis of the density", "program": "our DFT code", "known_error": "In our tests on over 100 crystals, our DFT code's and VASP's mean charges of an element differed by 0.01 e in the median, and by about 0.3 e at most, in perchlorates, where our DFT code's match a calculation with all the electrons."}, "notes": ["A Bader charge is not an oxidation state: in a salt it's usually smaller, and in an alloy it also counts how the atoms share the space.", "Our own script averages the atoms' charges, and gives any maximum of the density on a bond between two like atoms of a non-metal or metalloid to those atoms.", "Electrons between the atoms, as in an electride, count as an atom's unless the density has a maximum there.", "The values leave out spin–orbit coupling."], "values": {"mean_charges_e": {"Ag": -0.01, "Zn": 0.34, "Sb": -0.33}, "mean_basin_volumes_Å3": {"Ag": 20.8, "Zn": 16.3, "Sb": 30.7}}, "structure": {"cell": {"a": 7.904, "b": 4.801, "c": 7.437, "beta": 105.93}, "sites": [["Ag", "4i", 0.1963, 0, 0.062], ["Zn", "4i", 0.0626, 0, 0.3561], ["Sb", "4i", 0.2948, 0, 0.7188]], "relaxed_in": "r²SCAN", "starting_structure": "a calculated one from the Alexandria database"}, "ground_state": {"method": "r²SCAN", "program": "our DFT code", "energy_above_hull_meV_per_atom": 78, "magnetic_order": "none"}, "run_times": {"this_property": ["Our DFT code, r²SCAN single point with Bader charges (6 atoms, 726 k-points): 20 s on 4 vCPUs (AMD EPYC)."]}}